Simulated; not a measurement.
{"formula": "Mg2CdBr6·12H2O", "space_group": "R-3", "property": "band gap under pressure", "method": {"name": "r²SCAN+rVV10, from cells of slightly less and more volume with the shape and atoms relaxed, at 0 K", "program": "dft", "known_error": "In our tests of r²SCAN on nine mostly stiff crystals without moments, the gap's dE/d ln V was on average 1.0 eV from the measured one and its dE/dP 7 meV per GPa, though a soft crystal's error per GPa can be many times that."}, "notes": ["Its molecules, chains or layers are only weakly bound to one another, so the modulus, and any slope per GPa, is rough.", "The remaining notes are on the crystal's structure and ground state.", "In a crystal of molecules, the gap in r²SCAN+rVV10 was typically 35 to 45% narrower than by G₀W₀ in our tests."], "caution": "Some of these results are doubtful; see the notes after them.", "values": {"gap_slope_with_pressure_meV_per_GPa": null, "gap_slope_with_log_volume_eV": null, "least_direct_gap_slope_with_log_volume_eV": null, "hydrostatic_bulk_modulus_GPa": 11.4}, "structure": {"cell": {"a": 10.227, "c": 17.784}, "sites": [["Mg", "6c", 0, 0, 0.323], ["Cd", "3a", 0, 0, 0], ["O", "18f", 0.0673, 0.1912, 0.3861], ["O", "18f", 0.07, 0.1874, 0.7437], ["H", "18f", -0.0022, 0.7799, 0.588], ["H", "18f", 0.0315, 0.1805, 0.7947], ["H", "18f", 0.0536, 0.5546, 0.4084], ["H", "18f", 0.0872, 0.8292, 0.4011], ["Br", "18f", 0.0757, 0.8273, 0.0926]], "relaxed_in": "r²SCAN+rVV10", "starting_structure": "a calculated one from the Materials Project"}, "ground_state": {"method": "r²SCAN+rVV10", "program": "dft", "energy_above_hull_meV_per_atom": 0, "band_gap_eV": 4.19, "magnetic_order": "none"}, "notes_on_the_results": {"notes": ["With 2% less and more volume (steps of 0.02 in ln V), and the shape and atoms relaxed, the pressure changes by +0.29 and −0.17 GPa, which is a bulk modulus of 11.4 GPa. Each 1% of volume changes a by 0.06% and c by 0.87%.", "The r²SCAN+rVV10 gap changes by +33 meV when squeezed and by −24 meV when stretched. Those make no single slope. The squeezed side alone gives a dE/d ln V of −1.67 eV and the stretched side −1.22, and neither counts as a result.", "The least direct gap changes by +31 meV when squeezed and by −23 meV when stretched. Those make no single slope. The squeezed side alone gives a dE/d ln V of −1.55 eV and the stretched side −1.15, and neither counts as a result."]}, "run_times": {"this_property": ["r²SCAN+rVV10 relaxation in a fixed cell, 7 runs (45 atoms, 80 k-points): from 15 s (6 steps) to 44 s (7 steps) on 16 vCPUs, summing to 2.6 min.", "r²SCAN+rVV10 single point with band energies, 3 runs (45 atoms, 3×3×3 k-mesh): from 7 s (bands at 31 k-points) to 13 s (bands at 30 k-points) on 16 vCPUs, summing to 31 s.", "Together these used 50 vCPU-minutes."]}}